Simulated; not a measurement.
{"material": "amorphous SiO₂/largely crystalline HfO₂ with an oxide layer of 50% Ra and 50% Zr, at 10.9×10¹⁴ cations/cm²", "family": "thinner and thicker dipole layers between amorphous silica and largely crystalline hafnia", "design": {"dopant": "Ra", "codopant": "Zr", "share": 50, "cations": 12}, "added_cations_1e14_per_cm2": {"Ra": 5.44, "Zr": 5.44}, "method": "Learned potentials made this structure. NEP89 quenched the two films, and PET-MAD relaxed them, and then, with every mass set to 25 u, melted the middle of the stack at 5000 K, held it at 3200 K for 4.5 ps, cooled it to 1400 K in 9 ps and then to 100 K, and relaxed it. r²SCAN at 500 eV (PAW, Γ point, dipole correction) then relaxed it for up to 12 steps, towards 0.12 eV/Å. Atoms tagged 0 stayed where the potentials put them, and those tagged 2 moved as one body. The undoped stacks' and crystalline oxides' values were calculated beforehand in the DFT code, with the same PAW files. A threshold shift is the vacuum step of a blank, which is the same stack with a layer of HfO₂, less this stack's. The blank's layer has as many cations as this one. What HSE06 adds to the blank is taken from a blank with eight. No cell was tested for whether bonds still join the silica to the hafnia.", "check_against_measurements": "At this dose the method failed its check. With La, Al and Y, mean shifts from the blank were 0.37 V off, where predicting no shift gives 0.29, though the three came out in the measured order. From the stack with no layer, which wasn't the check's zero, they were 0.20 V off. The measured values were interpolated or scaled from other doses, and the other elements and quantities are unchecked at this one. No measured shift was compared for Ra. No measured shift was compared for Zr.", "limits": "There is no silicon channel, gate metal or fixed charge, and the layer was put at the interface by hand. The potentials have no explicit long-range electrostatics. PET-MAD's energies favour large dipoles more than r²SCAN's do, so it probably exaggerates differences between layers. The slab's free faces can set its gap. The melt's height is fixed by an assumed volume for each oxide, which the added thickness mostly repeats.", "note": "This is one small glass. Its step scatters from glass to glass by 0.6 to 1.2 V, depending on the layer, so only the mean of many is a prediction. A state's shares are as the DFT code divides it among the atoms, and another division would give other shares.", "zero_of_the_shifts": "The blank only adds HfO₂ to HfO₂, which should shift nothing, yet its vacuum step lies 0.41 ± 0.05 V from that of the stack with no layer, for an unknown cause. So the zero of these shifts is unsure by about that much, and those from the blank were mostly more negative than the measured ones.", "threshold_shift_of_all_cells_V": {"mean": -0.946, "standard_error": 0.072, "cells": 127, "mean_from_the_stack_with_no_layer": -0.534}, "r2SCAN": {"vacuum_step_hafnia_less_silica_eV": 0.36, "slab_gap_eV": 3.567, "highest_filled_state_shares": {"Si": 0.0, "O": 0.95, "Hf": 0.04, "Zr": 0.0, "Ra": 0.0}, "lowest_empty_state_shares": {"Si": 0.22, "O": 0.66, "Hf": 0.01, "Zr": 0.04, "Ra": 0.06}, "threshold_shift_V": -1.943, "largest_force_left_eV_per_angstrom": 0.112, "dopants": {"Ra": {"effective_coordination_number": 5.97, "oxygen_bond_angstrom": 2.784, "share_of_its_oxygens_on_Si": 0.23, "share_of_its_oxygens_on_Hf": 0.65}, "Zr": {"effective_coordination_number": 5.11, "oxygen_bond_angstrom": 2.071, "share_of_its_oxygens_on_Si": 0.23, "share_of_its_oxygens_on_Hf": 0.62}}, "Si_O_Si_bridges": 44, "oxygens_on_one_Si": 8, "O_O_bonds": 0}, "structure_from_the_learned_potentials": {"cell_angstrom": [10.5, 10.5, 31.0], "elements": "Si Si O O O O O Si O O Si O O O Si O O O Si O O Si Si O O O O Si O O O O Si O Si O Si O Si O O O O O Si O Si Si Si O O Si Si O O O O O O Si O O O O O Si O Si Si O Si O O O O Hf O Hf Hf Hf O O O O O O Hf Hf Hf O O O Hf Hf Hf O O O O O Hf O O O O Hf Hf O O Hf O Hf O O O Hf Hf O O O Hf Hf O O Hf O Hf Hf O Hf O Hf O O O O O O O O O O O O Zr O O Zr Ra Zr O Zr O Zr O O O O O O O Ra O Ra Ra O O Zr O O Ra Ra O O", "tags": "000111010100000011001001000110110001111011011111100000000101101100010110222122122112112112122112112122221111222212121212121111222122111111112222111111111111111111111111111111", "positions_angstrom": [[7.484, 8.54, 6.13], [7.099, 0.85, 6.119], [1.597, 6.34, 5.788], [3.765, 7.304, 14.105], [5.248, 4.38, 12.06], [8.398, 0.121, 11.659], [4.735, 9.194, 8.797], [2.405, 0.202, 10.875], [6.748, 2.186, 5.252], [0.872, 0.848, 10.857], [2.865, 2.581, 6.255], [6.34, 3.605, 7.363], [8.898, 7.745, 6.177], [1.711, 3.65, 5.818], [1.023, 4.974, 6.429], [5.766, 0.5, 7.018], [2.571, 4.964, 12.457], [3.91, 6.622, 11.261], [5.43, 6.338, 5.894], [4.28, 2.982, 5.615], [7.857, 4.731, 11.804], [6.027, 9.98, 8.269], [9.657, 0.68, 7.949], [9.906, 3.139, 11.314], [5.428, 6.012, 7.509], [2.886, 7.628, 7.745], [1.308, 4.886, 8.031], [3.865, 5.012, 11.413], [1.006, 6.728, 10.299], [9.919, 5.189, 6.238], [6.876, 10.194, 9.697], [9.923, 5.964, 12.003], [6.574, 5.019, 8.146], [10.076, 2.051, 8.743], [5.82, 3.424, 5.822], [1.523, 3.2, 9.978], [7.674, 1.324, 12.574], [3.88, 0.116, 14.87], [10.302, 7.44, 11.275], [6.456, 7.503, 5.464], [6.605, 0.794, 13.618], [9.694, 4.957, 9.623], [7.07, 8.876, 7.678], [8.944, 8.228, 10.758], [6.565, 3.936, 11.222], [6.506, 4.542, 9.701], [9.316, 4.679, 11.154], [2.585, 0.223, 13.962], [8.36, 9.754, 10.285], [3.097, 2.569, 7.855], [2.08, 8.963, 5.659], [1.762, 10.338, 6.489], [2.645, 7.499, 6.14], [8.332, 1.097, 7.139], [2.472, 10.2, 7.933], [7.482, 9.965, 5.318], [10.321, 6.966, 8.188], [2.55, 9.216, 10.174], [4.007, 6.961, 5.451], [0.477, 5.809, 9.067], [3.345, 1.37, 10.192], [2.395, 1.121, 5.734], [9.425, 10.086, 9.11], [3.791, 4.096, 10.037], [0.201, 0.15, 6.818], [9.241, 6.435, 7.067], [7.943, 5.784, 7.758], [0.27, 2.242, 10.214], [3.154, 8.936, 8.666], [1.359, 9.731, 14.44], [2.999, 2.806, 9.451], [5.884, 4.93, 5.166], [5.619, 4.113, 23.818], [5.621, 7.614, 23.811], [8.146, 0.62, 24.012], [2.996, 6.302, 15.743], [8.144, 7.618, 24.009], [4.362, 0.614, 25.395], [5.353, 0.625, 21.557], [9.612, 4.116, 25.407], [2.892, 7.61, 24.002], [0.738, 8.277, 12.231], [7.358, 5.894, 18.327], [0.372, 0.626, 23.814], [1.5, 7.234, 20.051], [1.518, 5.846, 22.205], [4.364, 4.112, 25.4], [8.062, 2.479, 20.412], [7.8, 7.711, 17.496], [5.652, 2.366, 25.775], [9.55, 5.89, 21.969], [0.368, 4.114, 23.824], [9.612, 7.617, 25.396], [0.252, 7.622, 21.592], [0.142, 4.116, 21.724], [3.213, 2.36, 25.829], [4.284, 6.992, 19.873], [9.565, 2.216, 21.682], [0.404, 9.368, 25.758], [1.323, 0.768, 19.969], [1.781, 9.364, 24.291], [0.37, 7.612, 23.813], [2.896, 0.617, 24.004], [3.214, 9.362, 25.816], [1.513, 4.193, 20.2], [0.436, 0.551, 21.769], [5.363, 4.059, 21.773], [6.739, 7.675, 20.194], [8.463, 5.872, 25.828], [9.616, 0.618, 25.398], [5.623, 0.624, 23.816], [1.777, 2.364, 24.304], [1.258, 6.788, 14.461], [5.652, 9.365, 25.762], [4.341, 9.369, 21.438], [7.028, 5.866, 24.3], [2.807, 2.364, 20.243], [8.144, 4.117, 24.021], [5.956, 3.124, 17.514], [3.214, 5.867, 25.826], [5.308, 7.631, 21.656], [7.031, 9.368, 24.299], [4.212, 2.405, 21.852], [2.064, 2.378, 18.149], [7.941, 9.288, 20.418], [6.79, 2.431, 22.131], [4.361, 7.611, 25.39], [1.776, 5.861, 24.303], [8.465, 9.367, 25.827], [2.852, 5.796, 20.624], [0.403, 5.868, 25.774], [7.028, 2.368, 24.305], [4.222, 5.782, 22.093], [4.222, 1.022, 19.782], [9.582, 9.588, 21.472], [6.776, 9.374, 22.148], [6.762, 5.86, 22.14], [8.176, 9.425, 18.396], [1.48, 9.323, 22.169], [1.585, 2.367, 22.082], [8.465, 2.366, 25.834], [5.652, 5.865, 25.767], [0.404, 2.364, 25.777], [2.893, 4.113, 24.018], [8.04, 5.92, 20.561], [10.26, 1.904, 16.175], [2.92, 10.364, 12.383], [10.284, 0.766, 14.578], [3.218, 9.146, 18.849], [0.452, 1.17, 18.056], [9.487, 7.178, 16.568], [2.41, 7.112, 12.658], [6.494, 8.459, 16.327], [0.447, 8.395, 15.841], [2.077, 4.559, 15.857], [1.723, 1.634, 14.025], [1.954, 7.412, 16.96], [4.459, 5.572, 16.923], [6.985, 0.667, 20.206], [4.069, 4.17, 19.849], [9.243, 4.237, 20.109], [7.326, 0.848, 16.882], [9.352, 9.693, 15.252], [3.769, 2.565, 16.14], [5.924, 8.872, 13.839], [9.252, 7.51, 20.051], [6.982, 2.387, 11.484], [5.594, 4.778, 18.38], [6.693, 4.115, 20.179], [8.975, 1.842, 13.468], [0.303, 5.121, 17.97], [0.481, 4.153, 13.947], [9.152, 1.732, 18.811], [0.846, 9.902, 17.253]]}, "structure_after_r2SCAN": {"cell_angstrom": [10.5, 10.5, 31.0], "elements": "Si Si O O O O O Si O O Si O O O Si O O O Si O O Si Si O O O O Si O O O O Si O Si O Si O Si O O O O O Si O Si Si Si O O Si Si O O O O O O Si O O O O O Si O Si Si O Si O O O O Hf O Hf Hf Hf O O O O O O Hf Hf Hf O O O Hf Hf Hf O O O O O Hf O O O O Hf Hf O O Hf O Hf O O O Hf Hf O O O Hf Hf O O Hf O Hf Hf O Hf O Hf O O O O O O O O O O O O Zr O O Zr Ra Zr O Zr O Zr O O O O O O O Ra O Ra Ra O O Zr O O Ra Ra O O", "tags": "000111010100000011001001000110110001111011011111100000000101101100010110222122122112112112122112112122221111222212121212121111222122111111112222111111111111111111111111111111", "positions_angstrom": [[7.484, 8.54, 6.13], [7.099, 0.85, 6.119], [1.597, 6.34, 5.788], [3.899, 7.219, 14.021], [5.283, 4.365, 12.024], [8.422, 0.102, 11.629], [4.735, 9.194, 8.797], [2.423, 0.186, 10.86], [6.748, 2.186, 5.252], [0.897, 0.847, 10.839], [2.865, 2.581, 6.255], [6.34, 3.605, 7.363], [8.898, 7.745, 6.177], [1.711, 3.65, 5.818], [1.023, 4.974, 6.429], [5.766, 0.5, 7.018], [2.622, 4.933, 12.407], [3.943, 6.598, 11.171], [5.43, 6.338, 5.894], [4.28, 2.982, 5.615], [7.879, 4.751, 11.791], [6.027, 9.98, 8.269], [9.657, 0.68, 7.949], [9.945, 3.16, 11.299], [5.428, 6.012, 7.509], [2.886, 7.628, 7.745], [1.308, 4.886, 8.031], [3.9, 5.002, 11.372], [1.023, 6.723, 10.286], [9.919, 5.189, 6.238], [6.9, 10.201, 9.669], [9.952, 5.971, 12.013], [6.574, 5.019, 8.146], [10.076, 2.051, 8.743], [5.82, 3.424, 5.822], [1.549, 3.194, 9.951], [7.778, 1.321, 12.59], [4.045, 0.06, 14.762], [10.329, 7.441, 11.282], [6.456, 7.503, 5.464], [6.758, 0.802, 13.676], [9.693, 4.97, 9.624], [7.07, 8.876, 7.678], [8.963, 8.209, 10.727], [6.61, 3.917, 11.217], [6.54, 4.531, 9.687], [9.347, 4.693, 11.167], [2.72, 0.153, 13.914], [8.386, 9.739, 10.272], [3.097, 2.569, 7.855], [2.08, 8.963, 5.659], [1.762, 10.338, 6.489], [2.645, 7.499, 6.14], [8.332, 1.097, 7.139], [2.472, 10.2, 7.933], [7.482, 9.965, 5.318], [10.321, 6.966, 8.188], [2.527, 9.202, 10.145], [4.007, 6.961, 5.451], [0.478, 5.808, 9.074], [3.367, 1.342, 10.158], [2.395, 1.121, 5.734], [9.435, 10.063, 9.078], [3.844, 4.064, 10.0], [0.201, 0.15, 6.818], [9.241, 6.435, 7.067], [7.943, 5.784, 7.758], [0.293, 2.249, 10.215], [3.154, 8.936, 8.666], [1.539, 9.627, 14.39], [3.027, 2.788, 9.454], [5.884, 4.93, 5.166], [5.818, 3.833, 23.696], [5.82, 7.334, 23.69], [8.345, 0.34, 23.89], [3.188, 6.209, 15.696], [8.342, 7.338, 23.887], [4.561, 0.333, 25.274], [5.538, 0.362, 21.434], [9.811, 3.836, 25.285], [3.091, 7.33, 23.88], [0.767, 8.289, 12.214], [7.581, 5.617, 18.176], [0.571, 0.346, 23.692], [1.638, 6.885, 19.928], [1.715, 5.582, 22.102], [4.563, 3.831, 25.279], [8.26, 2.206, 20.297], [7.933, 7.452, 17.334], [5.851, 2.085, 25.653], [9.743, 5.62, 21.851], [0.567, 3.834, 23.702], [9.811, 7.337, 25.274], [0.429, 7.349, 21.47], [0.34, 3.836, 21.6], [3.412, 2.079, 25.708], [4.444, 6.761, 19.806], [9.759, 1.934, 21.568], [0.603, 9.088, 25.636], [1.484, 0.568, 19.838], [1.98, 9.084, 24.169], [0.569, 7.332, 23.692], [3.095, 0.336, 23.883], [3.412, 9.081, 25.694], [1.714, 3.925, 20.11], [0.625, 0.284, 21.644], [5.57, 3.789, 21.65], [6.934, 7.381, 20.066], [8.662, 5.592, 25.707], [9.815, 0.337, 25.277], [5.822, 0.344, 23.694], [1.975, 2.084, 24.182], [1.388, 6.716, 14.369], [5.851, 9.084, 25.641], [4.55, 9.103, 21.386], [7.227, 5.586, 24.179], [2.997, 2.107, 20.107], [8.343, 3.837, 23.899], [6.127, 2.942, 17.327], [3.413, 5.586, 25.705], [5.51, 7.363, 21.536], [7.23, 9.088, 24.177], [4.406, 2.154, 21.736], [2.263, 2.2, 18.034], [8.121, 9.014, 20.271], [6.987, 2.169, 22.018], [4.56, 7.331, 25.269], [1.975, 5.581, 24.181], [8.664, 9.087, 25.705], [3.06, 5.517, 20.537], [0.602, 5.588, 25.653], [7.227, 2.087, 24.184], [4.423, 5.503, 22.008], [4.389, 0.736, 19.7], [9.784, 9.332, 21.294], [6.993, 9.075, 22.026], [6.972, 5.577, 22.019], [8.268, 9.141, 18.257], [1.669, 9.044, 22.026], [1.786, 2.087, 21.975], [8.663, 2.086, 25.713], [5.851, 5.585, 25.646], [0.603, 2.083, 25.656], [3.092, 3.832, 23.896], [8.239, 5.643, 20.431], [10.368, 1.79, 16.08], [3.009, 10.321, 12.318], [10.43, 0.663, 14.485], [3.187, 8.925, 18.925], [0.618, 1.046, 17.938], [9.663, 7.014, 16.44], [2.474, 7.086, 12.66], [6.682, 8.164, 16.109], [0.59, 8.275, 15.762], [2.228, 4.524, 15.798], [1.862, 1.558, 13.971], [2.121, 7.315, 16.874], [4.664, 5.437, 16.817], [7.169, 0.397, 20.106], [4.282, 3.924, 19.738], [9.451, 3.957, 20.009], [7.473, 0.632, 16.74], [9.509, 9.567, 15.095], [3.905, 2.511, 15.953], [6.024, 8.816, 13.726], [9.448, 7.237, 19.927], [7.057, 2.381, 11.495], [5.792, 4.55, 18.25], [6.894, 3.842, 20.039], [9.135, 1.814, 13.386], [0.476, 5.09, 17.963], [0.496, 4.101, 14.034], [9.296, 1.458, 18.702], [0.943, 9.766, 17.157]]}, "run_times": ["melt and quench of 2 cells with the learned potential PET-MAD, 64 runs (174 atoms): 2,303 to 6,166 s each on 4 vCPUs (AMD EPYC, Intel Xeon).", "r²SCAN relaxation, 127 runs (174 atoms): 258 to 2,136 s each on 16 vCPUs (AMD EPYC, Intel Xeon).", "HSE06 single point, 4 runs (174 atoms): 678 to 1,135 s each on 16 vCPUs (AMD EPYC)."]}